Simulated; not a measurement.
{"formula": "In8As7P", "space_group": "F-43m", "property": "point defect", "of": {"defect": "P on In's site", "site": ["In", "16e", 0.1251, 0.1251, 0.1251]}, "method": {"name": "DD-RSH-CAM supercell at one k-point, with the atoms held where r²SCAN+rVV10 left them after a search in PBEsol, and corrected for its size", "program": "VASP 6.6.1, with our DFT code for the band gap and the permittivities, and pydefect 0.10.1 for the correction", "known_error": "This sort of defect wasn't checked systematically, but donors' levels deeper than 0.1 eV were 0.4 eV from measured ones on average, and anion vacancies' 0.2 eV."}, "notes": ["Those differ slightly, which adds to the error of any difference between the runs, and can by itself fail a check.", "A shallow level's depth isn't the hybrid's own, since the model takes its mass and permittivity from the study in r²SCAN."], "caution": "Some of these results are doubtful; see the notes after them.", "structure": {"cell": {"a": 12.114}, "sites": [["In", "16e", 0.1251, 0.1251, 0.1251], ["In", "16e", 0.6228, 0.6228, 0.6228], ["As", "4a", 0, 0, 0], ["As", "24g", 0.5004, 0.25, 0.25], ["P", "4b", 0.5, 0.5, 0.5]], "relaxed_in": "r²SCAN+rVV10", "starting_structure": "an ordered model of a disordered alloy, made by putting other elements into a structure from the Materials Project or the Crystallography Open Database and relaxing it with the learned potential PET-OMat"}, "values": {"host_band_gap_eV": 0.58, "stable_charges": [2, 1, 0], "further_charges_may_be_stable": true, "transition_levels": [{"charges": "+2/+1", "above_valence_band_eV": 0.57, "below_conduction_band_eV": 0.01, "kind": "shallow donor"}, {"charges": "+1/0", "above_valence_band_eV": 0.58, "below_conduction_band_eV": 0.0, "kind": "shallow donor"}]}, "ground_state": {"method": "r²SCAN+rVV10", "program": "our DFT code", "energy_above_hull_meV_per_atom": 2, "magnetic_order": "none"}, "notes_on_the_results": {"notes": ["Charges from +2 to 0 were calculated, in a supercell of 64 atoms whose images lie 12.1 Å apart. There, at one mean-value k-point, away from Γ, VASP relaxed nine defect structures with PBEsol, and then, with r²SCAN+rVV10, the best at each charge that the defect held. A relaxation stops, often at its first step in the second functional, once it is predicted to gain under 4 meV more in the first or 8 meV in the second, and that gain is counted. One that runs out of steps may have up to 50 meV left. The size correction (after Kumagai and Oba) uses a static permittivity of 14.5, from our DFT code's perturbation theory with r²SCAN. That functional gives this crystal a direct gap of only 0.26 eV, so the permittivity is a rough one, from a coarse k-mesh that avoids the points of high symmetry. Of two sites it is on the one that is lowest at a charge of +2, by 0.23 eV in PBEsol. Its other charges were started only there, and on another site its levels may differ.", "VASP then ran DD-RSH-CAM on three of the defect's structures and on the perfect cell, with the atoms held. Those are the states that were stable in r²SCAN or might become so, and the hybrid hasn't tested any other charge. The valence-band top is the perfect cell's highest level, moved by r²SCAN's step from its k-point to the true top, and the gap of 0.6 eV is DD-RSH-CAM's by our DFT code. DD-RSH-CAM's share of exact exchange falls from 100% at short range to 8% at long range, which is the inverse of the crystal's electronic permittivity, and is half way between at 0.4 Å.", "As the Fermi level rises through the gap, the defect's charge goes from +2 to +1, then 0. (+2/+1) is shallow: no deeper state of its electron was found, and a hydrogen-like model with a calculated band mass of 0.051 free-electron masses binds it by roughly 0.013 eV. (+1/0) is shallow: no deeper state of its electron was found, and a hydrogen-like model with a calculated band mass of 0.051 free-electron masses binds it by under 0.01 eV. No negative state was found to be stable in the gap.", "Counting from the valence-band top, the study from r²SCAN+rVV10's energies, in HSE06's gap of 0.5 eV, has (+2/+1) at 0.43 eV; (+1/0) not settled. That puts (+2/+1) 0.10 eV below HSE06's conduction-band bottom.", "At a charge of +2, it has 4 As at 2.38 Å, where In had 4 As at 2.62 Å.", "No run was made at a negative charge, since the search stops where PBEsol shows no level of the defect's own for more electrons, so such a state isn't ruled out.", "With so narrow a gap in r²SCAN the bands are far from parabolic, so the band mass is rough, and so is a shallow level's depth. Only the nearest neighbours are listed, so longer bonds may be left out.", "The remaining notes are on the crystal's structure and ground state.", "In r²SCAN+rVV10, a gap as narrow as this crystal's is often half the real one, or less."]}, "run_times": {"this_property": ["Our DFT code, r²SCAN DFPT permittivity and Born charges with their ground state (16 atoms, 5×5×5 k-mesh, 5×5×5 k-mesh for the density and further k-points of its own for the field's response): 91 s on 16 vCPUs (AMD EPYC).", "Our DFT code, RPA@r²SCAN dielectric matrix at one q-point with its ground state (16 atoms, 1 k-point, 1,854 empty bands, 150 eV screening cutoff): 42 s on 16 vCPUs (AMD EPYC).", "Our DFT code, DD-RSH-CAM single point (16 atoms, 4×4×4 k-mesh): 2.1 min on 16 vCPUs (AMD EPYC).", "Our DFT code, DD-RSH-CAM's screened stand-in single point with band energies (16 atoms, 4×4×4 k-mesh, bands at 2 k-points): 2.5 min on 16 vCPUs (AMD EPYC).", "Our DFT code, r²SCAN single point, 2 runs (16 atoms): 9 s (3×3×3 k-mesh) and 18 s (5×5×5 k-mesh) on 4 vCPUs (AMD EPYC).", "Our DFT code, r²SCAN single point with band energies (16 atoms, 4×4×4 k-mesh, bands at 32 k-points): 14 s on 16 vCPUs (AMD EPYC).", "Our DFT code, r²SCAN single point with band energies, 3 runs (16 atoms, 4×4×4 k-mesh): from 13 s (bands at 2 k-points) to 17 s (bands at 4 k-points) on 4 vCPUs (AMD EPYC), summing to 45 s.", "Our DFT code, HSE06 single point (16 atoms, 4×4×4 k-mesh): 1.7 min on 16 vCPUs (AMD EPYC).", "Our DFT code, HSE06 single point with band energies (16 atoms, 4×4×4 k-mesh, bands at 2 k-points): 2.8 min on 16 vCPUs (AMD EPYC).", "Our DFT code, r²SCAN DFPT permittivity and Born charges with their ground state (16 atoms, 3×3×3 k-mesh): 91 s on 16 vCPUs (AMD EPYC).", "Our DFT code, r²SCAN DFPT Γ-point phonons with their ground state (16 atoms, 3×3×3 k-mesh): 12 min on 16 vCPUs (AMD EPYC).", "pydefect, finite-size charge corrections, 8 runs: 2 to 3 s each on 4 vCPUs, summing to 20 s.", "Its runs, timed or not, include those on the perfect crystal, and the semilocal search for the defect's structures."]}}